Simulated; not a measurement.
{"material": "amorphous SiO₂/largely crystalline HfO₂ with an oxide layer of 50% Tb and 50% W", "family": "dipole layers between amorphous silica and largely crystalline hafnia", "design": {"dopant": "W", "codopant": "Tb", "share": 50}, "added_cations_1e14_per_cm2": {"Tb": 3.63, "W": 3.63}, "method": "Learned potentials made this structure. NEP89 quenched the two films, and PET-MAD relaxed them, and then, with every mass set to 25 u, melted the middle of the stack at 5000 K, held it at 3200 K for 4.5 ps, cooled it to 1400 K in 9 ps and then to 100 K, and relaxed it. r²SCAN in our DFT code at 500 eV (PAW, Γ point, dipole correction) then relaxed it for up to 12 steps, towards 0.12 eV/Å. Atoms tagged 0 stayed where the potentials put them, and those tagged 2 moved as one body. The undoped stacks' and crystalline oxides' values were calculated beforehand in our DFT code, with the same PAW files. A threshold shift is the vacuum step of a blank, which is the same stack with a layer of HfO₂, less this stack's. The learned potential is poor for open 4f shells, so it melted Y in place of Tb, and only the DFT relaxation tells the two apart. There Tb is trivalent, with its 4f electrons held in the core, so their levels are left out of the gap.", "check_against_measurements": "This method missed its check: for six elements, differences between mean shifts were 0.32 V off, where 0.25 was allowed and predicting no change gives 0.44. That supports a large change's direction, and not its size. The other quantities are unchecked. No measured shift was compared for Tb. No measured shift was compared for W.", "limits": "There is no silicon channel, gate metal or fixed charge, and the layer was put at the interface by hand. The potentials have no explicit long-range electrostatics. PET-MAD's energies favour large dipoles more than r²SCAN's do, so it probably exaggerates differences between layers. The slab's free faces can set its gap. The melt's height is fixed by an assumed volume for each oxide, which the added thickness mostly repeats.", "note": "This is one small glass. Its step scatters from glass to glass by 0.6 to 1.2 V, depending on the layer, so only the mean of many is a prediction. A state's shares are as our DFT code divides it among the atoms, and another division would give other shares.", "caution": "Some of these results are doubtful; see the notes after them.", "zero_of_the_shifts": "The blank only adds HfO₂ to HfO₂, which should shift nothing, yet its vacuum step lies 0.26 ± 0.05 V from that of the stack with no layer, for an unknown cause. So the zero of these shifts is unsure by about that much, and those from the blank were mostly more negative than the measured ones. This layer's mean shift is negative from the blank and positive from the stack with no layer, so the calculation doesn't show which way it moves a threshold.", "threshold_shift_of_all_cells_V": {"mean": -0.208, "standard_error": 0.063, "cells": 125, "mean_from_the_stack_with_no_layer": 0.048}, "r2SCAN": {"vacuum_step_hafnia_less_silica_eV": -1.376, "slab_gap_eV": 2.626, "highest_filled_state_shares": {"O": 0.93, "Si": 0.0, "Hf": 0.06, "Tb": 0.01, "W": 0.0}, "lowest_empty_state_shares": {"O": 0.37, "Si": 0.01, "Hf": 0.03, "Tb": 0.01, "W": 0.58}, "threshold_shift_V": -0.042, "largest_force_left_eV_per_angstrom": 0.207, "dopants": {"Tb": {"effective_coordination_number": 5.72, "oxygen_bond_angstrom": 2.324, "share_of_its_oxygens_on_Si": 0.43, "share_of_its_oxygens_on_Hf": 0.57}, "W": {"effective_coordination_number": 4.6, "oxygen_bond_angstrom": 1.846, "share_of_its_oxygens_on_Si": 0.5, "share_of_its_oxygens_on_Hf": 0.3}}, "Si_O_Si_bridges": 37, "oxygens_on_one_Si": 22, "O_O_bonds": 0}, "structure_from_the_learned_potentials": {"cell_angstrom": [10.5, 10.5, 30.0], "elements": "O O O O O O Si O O O O O Si Si O O Si O O Si O O Si Si O O O Si O Si Si O O O O O Si O O O Si O O Si Si Si O Si Si Si Si Si O O Si Si O O O O O Si O O Si O O O O O O O Hf O Hf Hf O Hf Hf Hf O Hf O O O O O O O Hf Hf O Hf Hf O O O O Hf O O O Hf O O O O Hf O O O O O Hf O O O Hf Hf Hf O Hf O O O Hf Hf O O O O O O O O O O Hf Hf O O O Hf O Tb O O O O O O Tb W Tb O W O O O O O O O O O Tb O W O W", "tags": "11011101000011110100001111110101011001101010001011111001111110011000000121112121222212212121211121221121211211122111211112222122112212222121112211111111111111111111111111", "positions_angstrom": [[5.341, 1.64, 9.795], [1.261, 10.382, 12.68], [5.738, 10.232, 6.302], [8.671, 10.366, 13.719], [3.334, 8.691, 12.694], [3.744, 2.806, 11.499], [6.43, 6.566, 7.53], [1.077, 2.646, 12.142], [1.25, 0.537, 7.415], [0.655, 1.933, 5.294], [3.642, 8.702, 6.74], [6.142, 5.999, 9.052], [8.794, 5.917, 15.727], [4.986, 6.654, 10.053], [10.048, 1.373, 9.121], [5.308, 7.96, 11.018], [0.728, 7.141, 7.931], [2.32, 1.734, 9.46], [9.621, 7.134, 5.384], [8.644, 1.46, 8.269], [10.139, 5.967, 7.688], [3.02, 0.403, 5.622], [4.666, 4.116, 11.722], [8.086, 2.562, 12.721], [9.064, 5.952, 14.091], [7.61, 1.662, 11.454], [9.104, 6.701, 11.439], [4.236, 8.507, 15.574], [0.461, 9.756, 5.189], [8.183, 6.528, 12.791], [0.999, 1.764, 8.451], [4.27, 5.482, 10.878], [2.16, 6.698, 7.278], [0.702, 7.052, 9.573], [9.009, 4.418, 16.386], [4.944, 6.432, 6.816], [1.363, 0.512, 5.798], [7.658, 2.513, 9.042], [9.435, 2.238, 13.612], [7.773, 0.113, 8.043], [3.846, 1.041, 9.632], [8.379, 9.39, 5.872], [4.503, 4.482, 13.29], [7.14, 9.61, 6.93], [4.124, 10.233, 6.679], [3.674, 7.267, 7.451], [6.108, 3.056, 16.014], [10.28, 2.947, 6.279], [0.205, 6.697, 11.081], [10.458, 8.2, 17.182], [1.712, 8.821, 12.881], [6.66, 2.403, 10.314], [6.743, 2.713, 13.612], [0.056, 8.493, 7.335], [9.87, 8.713, 5.883], [4.586, 9.208, 11.764], [1.001, 7.819, 11.882], [0.629, 5.248, 11.755], [3.352, 7.067, 15.627], [0.67, 4.092, 14.516], [6.138, 3.749, 11.04], [9.252, 5.818, 6.332], [8.962, 2.128, 6.817], [6.773, 5.815, 12.87], [5.836, 2.039, 14.772], [9.746, 4.379, 5.688], [3.961, 7.389, 9.046], [6.796, 8.162, 7.593], [7.65, 5.815, 6.737], [4.055, 0.388, 8.173], [0.745, 3.134, 7.595], [3.791, 10.427, 10.897], [5.217, 6.765, 23.281], [1.728, 4.353, 20.596], [5.18, 0.561, 19.478], [10.224, 8.281, 20.64], [5.216, 2.881, 24.754], [7.043, 8.34, 20.689], [3.467, 4.177, 24.384], [6.871, 8.251, 17.354], [1.717, 2.881, 24.756], [6.968, 9.428, 24.382], [10.467, 0.398, 22.996], [6.967, 2.927, 22.8], [5.364, 1.716, 21.146], [5.22, 8.133, 24.752], [5.217, 0.073, 24.806], [3.456, 6.812, 19.129], [3.465, 2.926, 22.799], [0.092, 10.361, 14.548], [3.467, 9.427, 24.382], [6.943, 1.875, 19.004], [6.965, 4.177, 24.384], [10.488, 3.309, 20.73], [0.392, 10.086, 19.957], [1.745, 1.795, 21.226], [3.467, 0.399, 22.992], [3.286, 9.893, 19.594], [8.715, 6.763, 23.282], [10.47, 8.178, 22.795], [1.874, 0.488, 17.414], [0.333, 2.301, 18.987], [10.467, 9.425, 24.383], [6.385, 0.536, 14.978], [3.468, 5.65, 22.995], [8.574, 9.561, 20.814], [5.355, 9.485, 20.79], [1.717, 6.763, 23.28], [8.775, 3.97, 12.16], [6.793, 7.107, 19.014], [6.871, 4.395, 18.779], [8.718, 8.132, 24.753], [8.717, 0.074, 24.811], [7.118, 3.171, 20.626], [5.115, 4.279, 20.621], [3.41, 9.856, 15.349], [10.468, 2.925, 22.802], [7.559, 3.186, 17.326], [1.808, 0.805, 19.426], [3.35, 3.275, 20.806], [8.744, 1.803, 21.063], [5.218, 1.514, 23.281], [3.468, 8.176, 22.797], [1.717, 5.323, 24.807], [5.217, 5.323, 24.808], [5.383, 5.702, 19.242], [1.717, 1.513, 23.284], [8.718, 2.882, 24.757], [5.195, 6.937, 21.074], [8.806, 4.274, 20.561], [8.713, 5.323, 24.81], [6.966, 5.649, 22.994], [1.656, 7.555, 21.059], [6.971, 8.178, 22.796], [1.717, 8.131, 24.751], [6.97, 0.401, 22.994], [1.718, 0.072, 24.809], [3.551, 8.226, 20.684], [10.466, 4.177, 24.386], [1.552, 7.832, 17.502], [4.479, 5.475, 17.37], [8.688, 7.05, 21.183], [8.719, 1.514, 23.285], [10.465, 5.649, 22.996], [0.452, 2.987, 16.556], [9.865, 6.93, 16.367], [7.252, 6.345, 16.106], [2.754, 2.815, 16.61], [4.221, 1.819, 14.587], [5.747, 9.932, 12.658], [7.774, 8.085, 13.115], [5.494, 5.802, 14.562], [7.105, 9.532, 14.023], [8.894, 0.521, 19.157], [1.389, 1.323, 15.002], [3.181, 1.116, 16.326], [6.929, 9.743, 18.693], [9.617, 8.239, 18.578], [10.25, 9.601, 16.395], [1.049, 8.61, 14.342], [1.691, 5.136, 17.309], [5.411, 8.125, 14.526], [4.61, 0.815, 17.342], [7.651, 8.965, 15.675], [9.013, 1.872, 17.152], [2.797, 1.506, 12.856], [4.948, 8.442, 17.062], [0.058, 3.842, 12.873], [3.559, 2.004, 19.317], [2.83, 6.425, 17.371]]}, "structure_after_r2SCAN": {"cell_angstrom": [10.5, 10.5, 30.0], "elements": "O O O O O O Si O O O O O Si Si O O Si O O Si O O Si Si O O O Si O Si Si O O O O O Si O O O Si O O Si Si Si O Si Si Si Si Si O O Si Si O O O O O Si O O Si O O O O O O O Hf O Hf Hf O Hf Hf Hf O Hf O O O O O O O Hf Hf O Hf Hf O O O O Hf O O O Hf O O O O Hf O O O O O Hf O O O Hf Hf Hf O Hf O O O Hf Hf O O O O O O O O O O Hf Hf O O O Hf O Tb O O O O O O Tb W Tb O W O O O O O O O O O Tb O W O W", "tags": "11011101000011110100001111110101011001101010001011111001111110011000000121112121222212212121211121221121211211122111211112222122112212222121112211111111111111111111111111", "positions_angstrom": [[5.337, 1.791, 9.699], [1.44, 10.427, 12.62], [5.738, 10.232, 6.302], [9.037, 10.619, 13.532], [3.566, 8.751, 12.657], [3.758, 3.019, 11.402], [6.43, 6.566, 7.53], [1.08, 2.701, 11.946], [1.25, 0.537, 7.415], [0.655, 1.933, 5.294], [3.642, 8.702, 6.74], [6.142, 5.999, 9.052], [9.054, 6.18, 15.516], [5.053, 6.764, 10.042], [10.049, 1.364, 9.118], [5.464, 8.134, 10.873], [0.728, 7.141, 7.931], [2.332, 1.751, 9.448], [9.621, 7.134, 5.384], [8.644, 1.46, 8.269], [10.139, 5.967, 7.688], [3.02, 0.403, 5.622], [4.713, 4.284, 11.688], [8.138, 2.928, 12.517], [9.216, 6.058, 13.874], [7.584, 1.834, 11.436], [9.224, 6.953, 11.348], [4.356, 8.797, 15.398], [0.461, 9.756, 5.189], [8.29, 6.762, 12.676], [0.999, 1.764, 8.451], [4.31, 5.687, 10.953], [2.16, 6.698, 7.278], [0.771, 7.215, 9.539], [9.249, 4.7, 16.202], [4.944, 6.432, 6.816], [1.363, 0.512, 5.798], [7.682, 2.56, 8.996], [9.409, 2.667, 13.536], [7.773, 0.113, 8.043], [3.875, 1.114, 9.586], [8.379, 9.39, 5.872], [4.608, 4.606, 13.269], [7.14, 9.61, 6.93], [4.124, 10.233, 6.679], [3.674, 7.267, 7.451], [6.26, 3.438, 15.798], [10.28, 2.947, 6.279], [0.32, 6.853, 11.036], [10.807, 8.325, 16.968], [1.932, 8.888, 12.859], [6.655, 2.534, 10.243], [6.838, 3.247, 13.417], [0.056, 8.493, 7.335], [9.87, 8.713, 5.883], [4.782, 9.342, 11.714], [1.206, 7.855, 11.905], [0.736, 5.359, 11.546], [3.644, 7.288, 15.226], [0.91, 4.308, 14.235], [6.148, 3.906, 10.929], [9.252, 5.818, 6.332], [8.962, 2.128, 6.817], [6.836, 6.145, 12.753], [6.018, 2.426, 14.534], [9.746, 4.379, 5.688], [3.961, 7.389, 9.046], [6.796, 8.162, 7.593], [7.65, 5.815, 6.737], [4.055, 0.388, 8.173], [0.745, 3.134, 7.595], [3.925, 10.562, 10.909], [5.561, 7.042, 22.956], [2.049, 4.559, 20.236], [5.508, 0.77, 19.18], [10.576, 8.507, 20.334], [5.56, 3.158, 24.43], [7.381, 8.558, 20.321], [3.81, 4.454, 24.06], [6.805, 8.508, 16.9], [2.061, 3.158, 24.432], [7.312, 9.705, 24.057], [10.811, 0.675, 22.671], [7.31, 3.204, 22.475], [5.713, 1.954, 20.822], [5.563, 8.41, 24.428], [5.56, 0.35, 24.482], [3.75, 6.911, 18.882], [3.808, 3.203, 22.475], [0.352, 10.496, 14.525], [3.81, 9.704, 24.057], [7.276, 2.117, 18.678], [7.308, 4.454, 24.06], [10.805, 3.519, 20.39], [0.694, 10.286, 19.561], [2.062, 2.026, 20.9], [3.81, 0.676, 22.668], [3.601, 10.135, 19.365], [9.058, 7.04, 22.958], [10.814, 8.455, 22.471], [2.272, 0.575, 17.137], [0.642, 2.495, 18.627], [10.811, 9.702, 24.059], [6.753, 0.989, 14.68], [3.812, 5.927, 22.67], [8.884, 9.79, 20.368], [5.699, 9.708, 20.483], [2.06, 7.04, 22.955], [8.899, 4.179, 11.779], [7.027, 7.413, 18.592], [7.214, 4.645, 18.485], [9.061, 8.409, 24.428], [9.06, 0.351, 24.487], [7.464, 3.403, 20.314], [5.432, 4.506, 20.292], [3.633, 10.155, 14.991], [10.811, 3.202, 22.478], [7.814, 3.411, 17.03], [2.118, 1.022, 19.12], [3.678, 3.505, 20.472], [9.087, 2.044, 20.723], [5.562, 1.791, 22.957], [3.812, 8.453, 22.473], [2.06, 5.6, 24.483], [5.56, 5.6, 24.484], [5.728, 5.937, 18.924], [2.06, 1.79, 22.959], [9.062, 3.159, 24.432], [5.56, 7.164, 20.749], [9.144, 4.511, 20.232], [9.057, 5.6, 24.486], [7.309, 5.926, 22.67], [2.016, 7.785, 20.776], [7.314, 8.455, 22.472], [2.06, 8.408, 24.426], [7.313, 0.678, 22.669], [2.061, 0.35, 24.485], [3.897, 8.436, 20.371], [10.809, 4.454, 24.061], [1.95, 8.092, 17.143], [4.943, 5.846, 16.967], [8.996, 7.305, 20.877], [9.062, 1.792, 22.96], [10.808, 5.926, 22.672], [0.697, 3.284, 16.274], [10.217, 7.166, 16.005], [7.547, 6.691, 15.877], [3.01, 3.032, 16.418], [4.441, 2.051, 14.362], [5.965, 10.031, 12.598], [8.028, 8.324, 13.13], [5.629, 5.903, 14.548], [7.444, 9.868, 13.919], [9.214, 0.738, 18.704], [1.569, 1.558, 14.812], [3.498, 1.365, 16.093], [7.121, 9.983, 18.262], [10.156, 8.08, 18.413], [10.502, 9.822, 16.411], [1.314, 8.741, 14.35], [2.112, 5.401, 16.979], [5.854, 8.541, 14.805], [4.984, 1.056, 17.016], [8.025, 9.424, 15.59], [9.279, 2.119, 16.772], [2.872, 1.649, 12.738], [4.751, 8.667, 17.003], [0.149, 3.978, 12.664], [3.884, 2.216, 18.999], [3.209, 6.721, 17.077]]}, "notes_on_the_results": {"known_limit": "Where our DFT code holds a lanthanide's 4f shell in the core, it uses pslibrary's PAW files with an added f projector. That projector was set by agreement with VASP, so a repeat in VASP isn't wholly independent. "}, "run_times": ["melt and quench of 2 cells with the learned potential PET-MAD, 64 runs (170 atoms): 2,822 to 5,839 s each on 4 vCPUs (AMD EPYC, Intel Xeon).", "r²SCAN relaxation in our DFT code, 128 runs (170 atoms): 163 to 1,241 s each on 16 vCPUs (AMD EPYC, Intel Xeon).", "HSE06 single point in our DFT code, 3 runs (170 atoms): 606 to 1,069 s each on 16 vCPUs (AMD EPYC, Intel Xeon)."]}